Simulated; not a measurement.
{"formula": "Sc2CoSn2", "space_group": "I4_1/amd", "property": "relaxed structure and formation energy", "method": {"name": "r²SCAN", "program": "dft", "known_error": "On magnetic metals in our tests, it missed measured formation enthalpies by 0.08 eV per atom and volumes by 2% on average. Its competing phases and elements may have used any of our builds. Put on one zero, their energies agreed within 0.13 meV per atom in nine of ten, but about one magnetic run in fifty ended in another state."}, "notes": ["A learned potential took the relaxation's first steps, and DFT finished it. No distortion of lower symmetry was looked for, except any that an order of spins or orbitals brings, so the crystal may be unstable against one.", "The values with spin–orbit coupling rest on a further run, with no atom moved and the spins started along c. All the others leave it out.", "The hull is built from a list of measured and predicted phases of these elements, in the same method. Most of those were relaxed by a learned potential and then loosely by DFT, which in a few left the potential's cell as it was.", "In our tests the cohesive energies of 22 transition metals missed by 0.4 eV per atom on average, and a compound carries its elements' errors in proportion.", "The states at the Fermi level are averaged over about 0.1 eV.", "The formation energy is relative to hcp Sc (ferromagnetic in r²SCAN, unlike the real metal; the moments lower that metal by about 40 meV per Sc atom), ferromagnetic fcc Co (lower in r²SCAN than its usual form) and grey Sn.", "r²SCAN puts the magnetic metals Cr, Fe and Co too low in energy beside many of their compounds, so one that has been made can seem unstable, most of all where that element is among its competing phases. In our tests, the formation energies of CoSb, Co₂P, Zr₂Co, HfCo₂, FeGe, FeSi and Cr₃Si lay about 0.1 to 0.2 eV per atom above measured ones, but those of Pt's alloys with Cr or Fe (CrPt₃, FePt, FePt₃ and Fe₃Pt) lay about as far below. r²SCAN puts grey tin, the reference for Sn, about 0.1 eV per atom too far below white tin, the metal (against the real difference in Mehl et al., arXiv:2010.07168). So a metal's formation energy can be about 0.1 eV too high for each Sn atom, as our fit to measured intermetallics also finds, with a wide scatter. That changes its energy above the hull only where elemental Sn is a competing phase.", "r²SCAN can give a metal moments that are too large, or that the real one lacks, and can choose the wrong order."], "values": {"formation_energy_eV_per_atom": -0.494, "energy_above_hull_meV_per_atom": 69, "cohesive_energy_eV_per_atom": 4.35, "band_gap_eV": 0.0, "states_at_fermi_level_per_eV_per_atom": 0.31, "unenhanced_sommerfeld_coefficient_mJ_per_K2_per_mol_of_atoms": 0.73, "density_g_per_cm3": 6.34, "volume_Å3_per_atom": 20.24, "magnetic_order": "ferromagnetic", "kind_of_order_is_decided_in_this_method": true, "net_moment_μB_per_formula_unit": 0.99, "formation_energy_with_spin_orbit_eV_per_atom": -0.494, "band_gap_with_spin_orbit_eV": 0.0, "states_at_fermi_level_with_spin_orbit_per_eV_per_atom": 0.32, "dimensions_of_bonding": 3, "is_polar": false, "nearest_neighbours_Å": {"Sc–Co": 2.62, "Co–Sn": 2.65}, "neighbours": {"Sc": "2 Co at 2.62 Å (114° apart), 7 Sn (1 at 2.92, 4 at 3.11 and 2 at 3.20 Å) and 2 Sc at 3.24 Å", "Co": "4 Sc at 2.62 Å and 4 Sn at 2.65 Å", "Sn": "2 Co at 2.65 Å, 7 Sc (1 at 2.92, 4 at 3.11 and 2 at 3.20 Å) and 2 Sn at 3.16 Å"}, "lowest_mixture_of_other_formulas": [{"formula": "ScSn", "space_group": "I4_1/amd", "share_of_atoms": 0.6, "formation_energy_eV_per_atom": -0.695, "structure_is_by_analogy": true}, {"formula": "ScCo2Sn", "space_group": "Fm-3m", "share_of_atoms": 0.4, "formation_energy_eV_per_atom": -0.364, "structure_is_from": "the Materials Project"}], "energy_above_that_mixture_meV_per_atom": 69}, "structure": {"origin_choice": 2, "cell": {"a": 4.393, "c": 20.979}, "sites": [["Sc", "8e", 0, 0.25, 0.0569], ["Co", "4a", 0, 0.75, 0.125], ["Sn", "8e", 0, 0.25, 0.196]], "relaxed_in": "r²SCAN", "before_relaxation": {"source": "a calculated one from the Alexandria database", "space_group": "I4_1/amd", "origin_choice": 2, "cell": {"a": 4.435, "c": 20.683}, "sites": [["Sc", "8e", 0, 0.25, 0.0557], ["Co", "4a", 0, 0.75, 0.125], ["Sn", "8e", 0, 0.25, 0.1962]]}}, "notes_on_the_results": {"notes": ["Another structure of this formula, one built by analogy with a form of Sc₂CoSi₂, in space group C2/m, lies 10 meV per atom below the crystal. That structure has a formation energy of −0.503 eV per atom and 20.4 Å³ per atom, and is listed with 10 atoms in its primitive cell. On its own mesh of k-points, that structure's gap is zero in r²SCAN."]}, "run_times": {"relaxation_and_ground_state": ["The learned potential PET-OMat, first guess at the structure, which DFT may not use (10 atoms): 10 s on 4 vCPUs (AMD EPYC).", "r²SCAN single point, 7 runs (10 atoms): from 13 s (75 k-points, spin-polarised) to 40 s (400 k-points, spin-polarised, light settings) on 4 vCPUs (Intel Xeon), summing to 3.2 min.", "r²SCAN single point, 7 runs (spin-polarised): from 9 s (10 atoms, 512 k-points) to 2.1 min (40 atoms, 100 k-points, light settings) on 16 vCPUs, summing to 6.8 min.", "r²SCAN relaxation, 2 runs (spin-polarised): 20 s (10 atoms, 243 k-points, 6 steps) and 35 s (20 atoms, 98 k-points, 5 steps) on 16 vCPUs (Intel Xeon).", "r²SCAN single point with band energies, 3 runs (10 atoms, 512 k-points, spin-polarised): from 15 s (bands at 34 k-points) to 49 s (bands at 127 k-points) on 16 vCPUs (Intel Xeon), summing to 84 s.", "r²SCAN single point with density of states (10 atoms, 147 k-points, 1,176-point k-mesh for the density of states, spin-polarised): 19 s on 16 vCPUs (Intel Xeon).", "r²SCAN+SOC single point with density of states (10 atoms, 147 k-points, 1,176-point k-mesh for the density of states): 39 s on 16 vCPUs (Intel Xeon).", "Together these used 2.9 vCPU-hours."]}}